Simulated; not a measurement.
{"series": "C in place of In at the dislocations of InP", "what_changes": "the dislocation", "about": "These values are gathered from the members' own records, and the series may have further members that aren't given here. A pair of members is compared in the methods that have both. The methods disagree on it if two put it in opposite orders, each by more than any stated margin, and it's otherwise too close to tell if one is within that margin. Signs are counted likewise. A percentage is null where the mean size is within the margin. Agreement between methods doesn't show that they're right.", "quantities": [{"quantity": "the binding energy at the best place found, with the Fermi level at mid-gap unless a note says otherwise, in eV (positive for attraction)", "methods_and_checks": ["Plane-wave PAW DFT, on periodic arrays of dislocations 1 to 4 nm apart. r²SCAN relaxed the structures, and the other methods are single points. This kind of calculation missed its small check against measurements. In Si, r²SCAN binds neutral O 44% and neutral B 90% more strongly than measured, and neutral Au 53% more weakly, though measurements average over sites. A weaker check of sites, mostly against images of nitride alloys, passed with 9 of 10: in eight cases in GaN, AlN and diamond (four from one experiment) r²SCAN puts the solute on the observed side of the core, as its size alone would, and in GaN it picks the dislocation that gathers more Al, but not the one that gathers more Mg. Binding energies in other hosts, and the charge levels, are unchecked."], "members": [{"member": "30° Shockley partial (In core)", "note": "Its charge is +1 at the core and +1 in the perfect crystal. Its Fermi level is 65% of the way up the gap. The guest has left its site and is bonded to In, as when it changes places with a neighbour, both at the core and in the perfect crystal. Its record lists doubts.", "r²SCAN": 1.78, "HSE06": 1.84, "dielectric-dependent r²SCAN hybrid": 1.85}, {"member": "30° Shockley partial (P core)", "note": "Its charge is +1 at the core and +1 in the perfect crystal. The guest has left its site and is bonded to In, as when it changes places with a neighbour, both at the core and in the perfect crystal. Its record lists doubts.", "r²SCAN": 0.77, "HSE06": 0.82, "dielectric-dependent r²SCAN hybrid": 0.81}, {"member": "90° Shockley partial (In core; double period)", "note": "Its charge is +1 at the core and +1 in the perfect crystal. Its Fermi level is 64% of the way up the gap. The guest has left its site and is bonded to In, as when it changes places with a neighbour, both at the core and in the perfect crystal. Its record lists doubts.", "r²SCAN": 1.79, "HSE06": 1.88, "dielectric-dependent r²SCAN hybrid": 1.88}, {"member": "90° Shockley partial (P core; double period)", "note": "Its charge is +1 at the core and +1 in the perfect crystal. The guest has left its site and is bonded to In, as when it changes places with a neighbour, both at the core and in the perfect crystal. Its record lists doubts.", "r²SCAN": 0.95, "HSE06": 1.01, "dielectric-dependent r²SCAN hybrid": 1.0}, {"member": "perfect 60° dislocation (In core)", "note": "Its charge is −1 at the core and +1 in the perfect crystal. The guest has left its site and is bonded to In, as when it changes places with a neighbour, both at the core and in the perfect crystal. Its record lists doubts.", "r²SCAN": 2.17, "HSE06": 2.07, "dielectric-dependent r²SCAN hybrid": 2.23}, {"member": "perfect 60° dislocation (P core)", "note": "Its charge is +1 at the core and +1 in the perfect crystal. Its Fermi level is 63% of the way up the gap. The guest has left its site and is bonded to In, as when it changes places with a neighbour, both at the core and in the perfect crystal. Its record lists doubts.", "r²SCAN": 1.96, "HSE06": 2.1, "dielectric-dependent r²SCAN hybrid": 2.07}, {"member": "Lomer edge dislocation (In core)", "note": "Its charge is +1 at the core and +1 in the perfect crystal. The guest has left its site and is bonded to In, as when it changes places with a neighbour, both at the core and in the perfect crystal. Its record lists doubts.", "r²SCAN": 2.44, "HSE06": 2.57, "dielectric-dependent r²SCAN hybrid": 2.55}, {"member": "Lomer edge dislocation (P core)", "note": "Its charge is +1 at the core and +1 in the perfect crystal. The guest has left its site and is bonded to In, as when it changes places with a neighbour, both at the core and in the perfect crystal. Its record lists doubts.", "r²SCAN": 2.03, "HSE06": 2.14, "dielectric-dependent r²SCAN hybrid": 2.12}, {"member": "perfect screw dislocation (glide set)", "note": "Its charge is +1 at the core and +1 in the perfect crystal. The guest has left its site and is bonded to In, as when it changes places with a neighbour, but only in the perfect crystal.", "r²SCAN": 1.45, "HSE06": 1.61, "dielectric-dependent r²SCAN hybrid": 1.55}], "agreement": {"margin": 0.03, "all methods": {"on_each_member's_sign": {"agree": 9, "disagree": 0}, "on_each_pair's_order": {"agree": 33, "disagree": 1, "too_close_to_tell": 2}}, "HSE06 against r²SCAN": {"on_each_member's_sign": {"agree": 9, "disagree": 0}, "on_each_pair's_order": {"agree": 33, "disagree": 1, "too_close_to_tell": 2}, "mean_difference": 0.0778, "mean_absolute_difference_as_percent_of_the_mean_size": 5.9, "mean_absolute_difference_in_changes_between_members_as_percent_of_their_mean_size": 12.8}, "dielectric-dependent r²SCAN hybrid against r²SCAN": {"on_each_member's_sign": {"agree": 9, "disagree": 0}, "on_each_pair's_order": {"agree": 35, "disagree": 0, "too_close_to_tell": 1}, "mean_difference": 0.08, "mean_absolute_difference_as_percent_of_the_mean_size": 4.7, "mean_absolute_difference_in_changes_between_members_as_percent_of_their_mean_size": 4.8}}}]}